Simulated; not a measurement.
{"what": "The passage of one W atom through monolayer h-BN with a single B vacancy, at 4% biaxial tension.", "series": ["Metals through monolayer h-BN with a single B vacancy, at 4% biaxial tension (the metal changes)", "W through monolayer h-BN with a single B vacancy, under biaxial tension (the strain changes)"], "method": "Plane-wave PAW DFT in our DFT code, with a smooth cutoff about 510 eV, Gaussian smearing of 0.01 eV, a dipole correction and a search for lower electronic states at each minimum and top. Structures, and every value that names no other method, are from r²SCAN+rVV10 on Γ alone, at its own lattice constant. The values of HSE06+rVV10, rev-vdW-DF2, RPBE are single points at those structures, and not their own minima or saddles. HSE06's rVV10 has our DFT code's own fitted damping. RPBE has no dispersion. The periodic cell is neutral, with one guest, and the sheet free-standing, with no substrate, metal film or field. Energies are static, with no zero-point or thermal terms, and with collinear spin and no spin–orbit coupling.", "search": "The learned potential PET-MAD-S 1.6 proposed the structures: it dropped the atom on up to ten spots of each face (or of one, where they're alike) and put it at 16 random places in the sheet, all within 2.3 Å of the defect's middle, and relaxed 1 way through, of which 1 had its minima relaxed in DFT. The minima and tops given here were then relaxed in r²SCAN+rVV10, with every atom free and the cell fixed, the tops by a climbing elastic band. The atom was also dropped into the widest channel in r²SCAN+rVV10 itself. The path is the lowest over all those hops, which may be joined through copies by symmetry. Hops that looked far lower than the highest weren't climbed. No path was tried on which the atom stays behind in place of one of the sheet's, so a lower route may exist.", "lab_check": "The barriers are unchecked, as we found no measured one for a metal's passage through a known opening. Against related measurements, mostly on supported sheets or bulk crystals, r²SCAN+rVV10 missed two of our marks. Taking a top under the free atom's energy plus 0.3 eV as passable, it gave 4 of 5 reported outcomes (3 of them inferred with DFT's help), but not the only one that was blocked, Au at bilayer silica. For K on graphene it gave a binding 46% (0.46 eV) stronger, and a height just over 7% lower, than those on graphite, against marks of 25% and 7%. It met our marks on 6 bond lengths in graphene's holes (1.2% off on average; 4 are EXAFS fits of N-doped carbon powders) and on adatoms' sites and magnetism (5 of 6 right, but not Co's site).", "known_errors": "The search can miss a lower path or minimum. A second one, with other random starts and twice the effort, moved 5 of 58 random cases' barriers by over 0.1 eV: one down by 0.4 eV (53%), and four up by 8 to 14%. Another learned potential led DFT to a barrier over 0.1 eV lower in 2 of 27 (by 4 to 5%), and to such a deeper minimum in 1 of 28 (by 7% of its binding). Cells about twice as large moved 10 barriers by 0.05 eV on average (1.5% of their mean, but 45% of the smallest), and their binding energies by up to 7%, though the cases that depend most on the k-mesh weren't among them. In 4 cases VASP, on the same structures, differed by up to 0.02 eV in the barrier (at most 8%) and up to 0.13 eV in the binding energy (29% of that one).", "definitions": "A minimum counts if the guest has pulled none of the sheet's atoms from its place and lies within 3.1 Å of the defect's axis, or else only where no other was found. A landing is the lowest such one that an atom dropped from that side relaxed into, which can lie within the sheet, or at which the proposed paths stopped at over 0.5 Å from the middle on that side, if the way from there has the same top. A barrier is the path's top over that landing, so it leaves out the energy to get away again afterwards. The binding energy is the free atom's and the empty sheet's, less that of the deepest minimum that counts, which needn't lie on the path. A height is over the sheet's middle plane, as that lies about the atom. The solid metal is bcc W.", "empty_sheet": {"cell": "N36B35", "unstrained_lattice_constant_A": 2.499, "faces_are_alike": true, "widest_straight_channel_radius_to_the_nuclei_A": 1.78, "buckling_A": 0.0, "cell_moment_muB": {"r²SCAN+rVV10": 1.0, "HSE06+rVV10": 1.0, "rev-vdW-DF2": 1.0, "RPBE": 1.0}, "highest_filled_and_lowest_empty_level_from_the_upper_vacuum_eV": {"r²SCAN+rVV10": [-6.18, -4.76], "HSE06+rVV10": [-6.73, -4.4]}, "about": "This is the lowest form that was found from starts near the plain cut. One whose atoms have hopped to other sites could be lower.", "largest_move_as_the_opening_relaxed_A": 0.3}, "free_atom_moment_muB": {"r²SCAN+rVV10": 6.0, "HSE06+rVV10": 6.0, "rev-vdW-DF2": 6.0, "RPBE": 6.0}, "outcome": "In r²SCAN+rVV10 the cell's moment is 3 μB at the upper landing and 1 at the top, so the barrier assumes that the spin changes freely on the way. In r²SCAN+rVV10 the opening holds the atom 10.3 eV more tightly than the perfect sheet does, so getting away costs more than passing.", "energies": {"barrier_from_above_eV": {"r²SCAN+rVV10": 0.69, "HSE06+rVV10": 0.67, "rev-vdW-DF2": 0.44, "RPBE": 0.79}, "binding_energy_eV": {"r²SCAN+rVV10": 10.71, "HSE06+rVV10": 10.97, "rev-vdW-DF2": 11.06, "RPBE": 9.89}, "top_over_the_free_atom_eV": {"r²SCAN+rVV10": -10.03, "HSE06+rVV10": -10.3, "rev-vdW-DF2": -10.61, "RPBE": -9.09}, "deepest_minimum_over_the_solid_metal_eV": {"r²SCAN+rVV10": -2.35}, "top_over_the_solid_metal_eV": {"r²SCAN+rVV10": -1.67}, "deepest_minimum_over_an_adatom_on_the_perfect_sheet_eV": {"r²SCAN+rVV10": -10.29, "HSE06+rVV10": -10.57, "rev-vdW-DF2": -10.62, "RPBE": -9.95}, "top_over_an_adatom_on_the_perfect_sheet_eV": {"r²SCAN+rVV10": -9.61, "HSE06+rVV10": -9.9, "rev-vdW-DF2": -10.17, "RPBE": -9.15}}, "agreement": {"barrier_from_above": "The 4 functionals span 0.35 eV (51% of r²SCAN+rVV10's value), and agree on the sign.", "binding_energy": "The 4 functionals span 1.17 eV (11% of r²SCAN+rVV10's value), and agree on the sign.", "top_over_the_free_atom": "The 4 functionals span 1.52 eV (15% of r²SCAN+rVV10's value), and agree on the sign."}, "rates": {"about": "log₁₀ of the passages a second of an atom at the upper landing, by Arrhenius's law with an assumed, and not calculated, attempt frequency of 10¹³ per second. It leaves out getting away on the far side, and the atom's leaving by easier ways.", "at_100_C": {"r²SCAN+rVV10": 3.7, "HSE06+rVV10": 4.0, "rev-vdW-DF2": 7.1, "RPBE": 2.3, "spread_in_decades": 4.7}, "at_400_C": {"r²SCAN+rVV10": 7.8, "HSE06+rVV10": 8.0, "rev-vdW-DF2": 9.7, "RPBE": 7.1, "spread_in_decades": 2.6}}, "landing_from_above": {"height_A": 0.97, "nearest_neighbours_A": {"N": [1.94, 1.94, 1.94]}, "guest_hirshfeld_moment_muB": 2.48, "guest_bader_charge_e": 1.49, "largest_move_of_a_sheet_atom_A": 0.23, "cell_moment_muB": {"r²SCAN+rVV10": 3.0, "HSE06+rVV10": 3.0, "rev-vdW-DF2": 3.0, "RPBE": 3.0}, "highest_filled_and_lowest_empty_level_from_the_upper_vacuum_eV": {"r²SCAN+rVV10": [-3.99, -1.94], "HSE06+rVV10": [-4.57, -1.81]}}, "top_of_the_path": {"height_A": -0.08, "nearest_neighbours_A": {"N": [1.83, 1.87, 1.87]}, "guest_hirshfeld_moment_muB": 0.67, "guest_bader_charge_e": 1.49, "largest_move_of_a_sheet_atom_A": 0.41, "cell_moment_muB": {"r²SCAN+rVV10": 1.0, "HSE06+rVV10": 1.0, "rev-vdW-DF2": 1.0, "RPBE": 1.0}, "highest_filled_and_lowest_empty_level_from_the_upper_vacuum_eV": {"r²SCAN+rVV10": [-3.34, -2.48], "HSE06+rVV10": [-3.8, -2.15]}, "energy_of_bending_the_sheet_alone_eV": 0.67}, "path": {"about": "From above to below, in r²SCAN+rVV10. Energies count from the landing from above, and the images' include the smearing's entropy.", "steps": [{"minimum_eV": 0.0, "height_A": 0.97, "nearest_neighbours_A": {"N": [1.94, 1.94, 1.94]}}, {"hop": "climbed", "top_eV": 0.69, "images_height_A": [0.97, 0.73, -0.08, -0.75, -0.97], "images_eV": [0.0, 0.21, 0.69, 0.17, 0.0], "images_cell_moment_muB": [3.0, 3.0, 1.0, 3.0, 3.0]}, {"minimum_eV": 0.0, "height_A": -0.97, "nearest_neighbours_A": {"N": [1.94, 1.94, 1.94]}}], "crosses_this_far_from_the_axis_A": 0.1}, "structures": {"about": "Cartesian positions in Å, from r²SCAN+rVV10, of the guest and of 24 of the sheet's atoms about its way.", "cell": [[15.596, 0.0, 0.0], [-7.798, 13.507, 0.0], [0.0, 0.0, 14.0]], "empty": ["N 1.55 -0.91 0.00", "B -1.35 2.31 0.00", "N -0.01 1.80 0.00", "N -1.32 3.81 0.00", "B 1.33 -2.32 0.00", "N 2.64 -3.05 0.00", "B 2.66 0.01 0.00", "N 3.95 -0.76 0.00", "B 1.34 2.30 0.00", "N 2.62 1.51 0.00", "B 0.00 4.53 0.00", "N 1.31 3.80 0.00", "B 3.93 -2.27 0.00", "B 3.91 2.26 0.00", "N -3.95 -0.76 0.00", "B -3.92 -2.26 0.00", "N -2.63 -3.04 0.00", "B -2.66 0.02 0.00", "N -1.54 -0.89 0.00", "B -3.92 2.26 0.00", "N -2.62 1.52 0.00", "B 0.00 -4.52 0.00", "B -1.32 -2.31 0.00", "N 0.00 -3.03 0.00"], "landing_from_above": ["W 0.00 0.00 1.08", "N 1.51 -0.87 0.22", "B -1.33 2.35 0.07", "N 0.00 1.74 0.22", "N -1.32 3.82 -0.02", "B 1.37 -2.32 0.07", "N 2.65 -3.06 -0.02", "B 2.69 -0.03 0.07", "N 3.97 -0.76 -0.02", "B 1.33 2.35 0.07", "N 2.61 1.51 0.07", "B 0.00 4.54 -0.02", "N 1.32 3.82 -0.02", "B 3.94 -2.27 -0.02", "B 3.91 2.26 0.02", "N -3.97 -0.76 -0.02", "B -3.94 -2.27 -0.02", "N -2.65 -3.06 -0.02", "B -2.69 -0.03 0.07", "N -1.51 -0.87 0.22", "B -3.91 2.26 0.02", "N -2.61 1.51 0.07", "B 0.00 -4.51 0.02", "B -1.37 -2.32 0.07", "N 0.00 -3.02 0.07"], "top_of_the_path": ["W 0.00 0.08 -0.13", "N 1.58 -0.91 0.06", "B -1.36 2.40 -0.14", "N 0.00 1.89 -0.40", "N -1.34 3.85 -0.01", "B 1.39 -2.36 0.04", "N 2.67 -3.08 0.03", "B 2.74 -0.04 -0.01", "N 4.00 -0.77 0.00", "B 1.36 2.40 -0.14", "N 2.62 1.51 -0.07", "B 0.00 4.56 0.00", "N 1.34 3.85 -0.01", "B 3.95 -2.29 0.01", "B 3.92 2.26 -0.03", "N -4.00 -0.77 0.00", "B -3.95 -2.29 0.01", "N -2.67 -3.08 0.03", "B -2.74 -0.04 -0.01", "N -1.58 -0.91 0.06", "B -3.92 2.26 -0.03", "N -2.62 1.51 -0.07", "B 0.00 -4.52 0.03", "B -1.39 -2.36 0.04", "N 0.00 -3.03 0.05"]}, "run_times": ["relaxation with r²SCAN+rVV10 in our DFT code (2 atoms): 4 s on 8 vCPUs (AMD EPYC).", "starting structures, relaxed by the learned potential PET-MAD-S 1.6 (71 atoms): 55 s on 4 vCPUs (AMD EPYC).", "r²SCAN+rVV10 relaxations in our DFT code, with searches for lower electronic states, 17 runs (71 to 72 atoms): 101 to 261 s each on 16 vCPUs (AMD EPYC).", "a search for resting places and paths, by the learned potential PET-MAD-S 1.6 (72 atoms): 101 s on 8 vCPUs (Intel Xeon).", "r²SCAN+rVV10 climbing elastic band in our DFT code, with a search for lower electronic states at its top, 2 runs (72 atoms): 320 to 3,933 s each on 16 vCPUs (AMD EPYC, AMD EPYC 9755).", "single points in our DFT code, with searches for lower electronic states, by r²SCAN+rVV10, rev-vdW-DF2, RPBE, 4 runs (1 to 72 atoms): 49 to 255 s each on 16 vCPUs (AMD EPYC, Intel Xeon).", "HSE06+rVV10 single point in our DFT code, started from r²SCAN+rVV10's, with searches for lower electronic states, 2 runs (72 atoms): 27 to 32 s each on one H100.", "single points in our DFT code, with searches for lower electronic states, by r²SCAN+rVV10 (71 atoms): 56 s on 16 vCPUs (AMD EPYC).", "HSE06+rVV10 single point in our DFT code, started from r²SCAN+rVV10's, with searches for lower electronic states, 2 runs (1 to 71 atoms): 19 to 28 s each on one H200.", "r²SCAN+rVV10 relaxation of the solid metal in our DFT code (1 atoms): 9 s on 8 vCPUs (AMD EPYC)."]}